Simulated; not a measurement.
{"formula": "SbTeI", "space_group": "C2/m", "property": "band gap", "method": {"name": "HSE06, without phonons or spin–orbit coupling, but for the values that name the coupling", "program": "dft", "known_error": "In our tests on 150 semiconductors to which it gave 1 to 4 eV, HSE06 missed the measured gap by 0.3 eV on average, and was up to about 1 eV too narrow in ionic ones."}, "notes": ["HSE06's band edges were sought on its k-mesh, at points where the ground state's bands lie at or near their edges, and where its own levels pointed to a narrower gap. So a place that symmetry doesn't fix is usually taken from those bands, and is only rough.", "The change that spin–orbit coupling makes to the gap is from HSE06 made self-consistent with it.", "In our tests on 16 gaps under 4 eV, HSE06 with the coupling was 0.2 eV narrower than measured on average, and it can be 1 eV narrower in an ionic crystal.", "Coordinates of k are in the reciprocal axes of the conventional cell."], "values": {"band_gap_eV": 1.2, "gap_type": "indirect", "valence_top_at": "near k = (0, 0.15, 0)", "conduction_bottom_at": "near k = (0.27, 0, 0.38)", "least_direct_gap_eV": 1.62, "least_direct_gap_at": "near k = (0.34, 0, 0.35)", "band_gap_with_spin_orbit_eV": 1.05, "least_direct_gap_with_spin_orbit_eV": 1.38}, "measured": ["Measured on SbTeI (phase not stated): optical gap 1.25 eV (along c, E parallel to c).", "Measured on SbTeI (phase not stated): optical gap 1.28 eV (in the basal plane, light polarised E perpendicular to c).", "Measured on SbTeI (phase not stated): optical gap 1.28 eV (in the basal plane, E perpendicular to c)."], "structure": {"cell": {"a": 13.865, "b": 4.251, "c": 9.355, "beta": 129.02}, "sites": [["Sb", "4i", 0.1322, 0, 0.2554], ["Te", "4i", 0.1761, 0, 0.5955], ["I", "4i", 0.4193, 0, 0.1359]], "relaxed_in": "r²SCAN+rVV10", "starting_structure": "a measured one from the Crystallography Open Database"}, "ground_state": {"method": "r²SCAN+rVV10", "program": "dft", "energy_above_hull_meV_per_atom": 0, "band_gap_eV": 0.92, "band_gap_with_spin_orbit_eV": 0.8, "magnetic_order": "none"}, "run_times": {"this_property": ["HSE06 single point with band energies, 2 runs (6 atoms): 14 s (24 k-points, bands at 4 k-points) and 28 s (81 k-points, bands at 7 k-points) on 16 vCPUs (AMD EPYC).", "HSE06+SOC single point with band energies (6 atoms, 24 k-points, bands at 4 k-points): 86 s on 16 vCPUs (AMD EPYC).", "Together these used 34 vCPU-minutes."]}}